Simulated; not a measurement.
{"formula": "CdZnTe2", "space_group": "I-42d", "property": "quasiparticle band gap", "method": {"name": "G₀W₀ from r²SCAN, without phonons or spin–orbit coupling, but for the values that name the coupling", "program": "our DFT code", "known_error": "In our tests on 16 semiconductors with heavy atoms, none an oxide, G₀W₀ from r²SCAN missed the measured band gap by 0.2 eV on average without spin–orbit coupling, and by 0.13 with it."}, "notes": ["For the gap with spin–orbit coupling, each band edge is moved as the coupling moves it in r²SCAN.", "Our DFT code gives the quasiparticle levels, and our own scripts extrapolate them in plane waves and k-points and interpolate them onto a denser mesh of k-points.", "The remaining notes are on the crystal's structure and ground state.", "Only estimates put some other structures of this formula higher, so one may still be lower. They rest partly on a stored DFT result in VASP's r²SCAN+rVV10, shifted by a fit to the scale of our DFT code's r²SCAN+rVV10, and partly on a structure that a learned potential relaxed, and DFT didn't."], "structure": {"cell": {"a": 6.321, "c": 12.476}, "sites": [["Cd", "4a", 0, 0, 0], ["Zn", "4b", 0, 0, 0.5], ["Te", "8d", 0.2745, 0.25, 0.125]], "relaxed_in": "r²SCAN+rVV10", "starting_structure": "a calculated one from the Materials Project"}, "values": {"band_gap_eV": 2.08, "gap_type": "direct", "valence_top_at": "Γ", "conduction_bottom_at": "Γ", "least_direct_gap_eV": 2.08, "numerical_error_eV": 0.06, "quasiparticle_weight_at_valence_top": 0.78, "quasiparticle_weight_at_conduction_bottom": 0.8, "gap_between_the_same_states_in_r²SCAN_eV": 1.48, "gap_between_the_same_states_with_bare_exchange_eV": 7.0, "band_gap_with_spin_orbit_eV": 1.83, "least_direct_gap_with_spin_orbit_eV": 1.83}, "ground_state": {"method": "r²SCAN+rVV10", "program": "our DFT code", "energy_above_hull_meV_per_atom": 4, "band_gap_eV": 1.45, "band_gap_with_spin_orbit_eV": 1.19, "magnetic_order": "none"}, "notes_on_the_results": {"notes": ["G₀W₀ starts from r²SCAN without rVV10, whose gap on this structure is 1.48 eV.", "On 75 k-points, with the screening and the empty bands cut off at 100 eV, G₀W₀'s gap is an unconverged 2.07 eV. Extrapolating the mesh, from 32 and 75 points, changes that by +0.02 eV. Extrapolating the basis, by runs with harder PAW files and cutoffs of up to 260 eV on a coarser mesh, and by a remainder that is fitted to higher cutoffs in small cells, changes it by 0.00 eV. The numerical error is about ±0.06 eV, mostly from the basis."]}, "run_times": {"this_property": ["Our DFT code, G₀W₀@r²SCAN quasiparticle energies with their ground state, 4 runs (8 atoms): from 8 s (4 k-points, 630 bands, 100 eV screening cutoff) to 42 s (32 k-points, 630 bands, 100 eV screening cutoff) on 4 vCPUs (AMD EPYC), summing to 90 s.", "Our DFT code, G₀W₀@r²SCAN quasiparticle energies with their ground state, 2 runs (8 atoms): 32 s (75 k-points, 630 bands, 100 eV screening cutoff) and 32 s (4 k-points, 2,445 bands, 260 eV screening cutoff) on 16 vCPUs (AMD EPYC).", "Our DFT code, r²SCAN+rVV10 single point with band energies (8 atoms, 36 k-points, bands at 10 k-points): 10 s on 4 vCPUs (Intel Xeon Platinum 8488C).", "Our DFT code, r²SCAN single point, 2 runs (8 atoms): 7 s (36 k-points) and 10 s (147 k-points) on 4 vCPUs (AMD EPYC).", "Our DFT code, r²SCAN single point with band energies, 2 runs (8 atoms, 36 k-points): 8 s (bands at 3 k-points) and 14 s (bands at 39 k-points) on 4 vCPUs (AMD EPYC).", "Our DFT code, r²SCAN+SOC single point with band energies (8 atoms, 36 k-points, with a search for the band edges over many further k-points): 23 s on 4 vCPUs (Intel Xeon 6975P-C).", "Together these used 28 vCPU-minutes."]}}